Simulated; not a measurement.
{"formula": "LiPbNpO5", "space_group": "C2/c", "property": "spin–orbit splittings at the band edges", "method": {"name": "r²SCAN with spin–orbit coupling", "program": "dft", "known_error": "In our tests on 11 semiconductors with no atom heavier than tellurium, r²SCAN's split-off energies were typically 5% under the measured ones (in Carrier and Wei, arXiv:cond-mat/0403409), while its gaps are usually too narrow, and its spin splittings have had only one test against measurement (Sakano et al., arXiv:1205.3005)."}, "notes": ["The bands, and so the gap, were made self-consistent with spin–orbit coupling, with no atom moved.", "The crystal has an inversion, which with time reversal keeps every level twofold, so no band's spins are split.", "Coordinates of k are in the reciprocal axes of the conventional cell.", "The remaining notes are on the crystal's structure and ground state.", "Where empty 5f levels set the gap, that in r²SCAN can be far narrower than a hybrid functional's, and we haven't tested it against measurement.", "With spin–orbit coupling a gap in r²SCAN is usually too narrow, so it needn't be nearer the real one than the gap without."], "structure": {"cell": {"a": 7.083, "b": 9.531, "c": 8.07, "beta": 115.49}, "sites": [["Li", "4e", 0, 0.0561, 0.25], ["Pb", "4e", 0, 0.4322, 0.25], ["Np", "4c", 0.25, 0.25, 0], ["O", "4e", 0, 0.6747, 0.25], ["O", "8f", 0.0556, 0.1919, 0.0877], ["O", "8f", 0.2471, 0.4439, 0.0957]], "relaxed_in": "r²SCAN", "starting_structure": "a calculated one from the Alexandria database"}, "values": {"r²SCAN_gap_without_the_coupling_eV": 1.32, "r²SCAN_gap_with_the_coupling_eV": 1.08, "valence_top_at": "near k = (0.62, 0, −0.65)", "conduction_bottom_at": "Γ", "valence_spin_splitting_meV": 0, "valence_spin_splitting_coefficient_α_eV_Å": 0, "conduction_spin_splitting_meV": 0, "conduction_spin_splitting_coefficient_α_eV_Å": 0}, "ground_state": {"method": "r²SCAN", "program": "dft", "energy_above_hull_meV_per_atom": 77, "magnetic_order": "none"}, "notes_on_the_results": {"notes": ["Without the coupling, neither edge is a threefold level that lies clear of the other bands, so no split-off energy is given."]}, "run_times": {"this_property": ["r²SCAN+SOC single point with band energies (16 atoms, 45 k-points, with a search for the band edges over many further k-points): 6.0 min on 16 vCPUs (Intel Xeon)."]}}